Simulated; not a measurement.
{"formula": "BaCu2Ge3O9·H2O", "space_group": "Cmcm", "property": "dielectric response", "method": {"name": "r²SCAN finite displacements for the vibrations and the Born charges, by forces and Berry phases, and HSE06 perturbation theory for the electronic permittivity, at 0 K, in its magnetic order", "program": "dft", "known_error": "In our tests of this method on magnetic insulators in which HSE06 gave a value, most of them with a U, the electronic permittivity was typically 5% from the measured one (12 crystals, whose mean errors reached 10%), and the static one typically 7% (15, many measured at room temperature, whose mean errors reached 21%), but no tested crystal was molecular or hydrogen-bonded."}, "notes": ["Perturbation theory here doesn't take r²SCAN with spin, so the electronic permittivity is HSE06's, on the same structure.", "Harmonic stretches of bonds to H lie several per cent above the real ones.", "Any group that turns in the real crystal, and would add to the static permittivity, is held here in one orientation.", "The indices and the reflectance, at normal incidence, hold well below the gap and above the vibrations, and the polarisability is by Clausius and Mossotti's relation. A single permittivity is a mean over directions, and the single index and the reflectance follow from the mean electronic permittivity. The principal indices are listed lowest first, and the birefringence is their spread.", "Tensors have x along a and y in the plane of a and b, and a Born tensor is that of the atom at its site's listed position, with a row for each direction of the field. An element's sites are numbered in the structure's order.", "The listed frequencies are harmonic, at Γ and transverse, with each degenerate set given once. Stability away from Γ wasn't calculated.", "The remaining notes are on the crystal's structure and ground state.", "A non-collinear magnetic order, of which none was calculated, may be lower.", "r²SCAN can choose the wrong magnetic order, or give one to a crystal that really has none."], "caution": "Some of these results are doubtful; see the notes after them.", "structure": {"cell": {"a": 5.59, "b": 11.025, "c": 13.626}, "sites": [["Ba", "4c", 0, 0.1681, 0.25], ["Cu", "8d", 0.25, 0.25, 0], ["Ge", "4a", 0, 0, 0], ["Ge", "8f", 0, 0.4708, 0.1229], ["O", "4c", 0, 0.4458, 0.25], ["O", "4c", 0, 0.7588, 0.25], ["O", "8f", 0, 0.1523, 0.556], ["O", "8f", 0, 0.3187, 0.0845], ["O", "16h", 0.2418, 0.0531, 0.0934], ["H", "8f", 0, 0.1903, 0.6906]], "relaxed_in": "r²SCAN", "starting_structure": "a calculated one from the Materials Project"}, "values": {"static_permittivity": 10.2, "electronic_permittivity": 3.34, "ionic_permittivity": 6.87, "refractive_index": 1.83, "principal_refractive_indices": [1.794, 1.831, 1.856], "birefringence": 0.063, "reflectance_below_the_gap": 0.086, "electronic_polarisability_Å3_per_formula_unit": 22.0, "static_permittivity_tensor": [[10.8, 0, 0], [0, 10.2, 0], [0, 0, 9.61]], "electronic_permittivity_tensor": [[3.45, 0, 0], [0, 3.35, 0], [0, 0, 3.22]], "born_charges_e": [{"site": "Ba", "mean": 2.76, "tensor": [[2.39, 0, 0], [0, 2.58, 0], [0, 0, 3.3]]}, {"site": "Cu", "mean": 1.81, "tensor": [[2.3, 0.16, -0.17], [0.08, 1.94, 0.29], [-0.28, 0.18, 1.2]]}, {"site": "Ge1", "mean": 4.04, "tensor": [[4.55, 0, 0], [0, 4.24, -1.02], [0, 0.66, 3.32]]}, {"site": "Ge2", "mean": 3.51, "tensor": [[3.47, 0, 0], [0, 3.27, -0.04], [0, -0.08, 3.79]]}, {"site": "O1", "mean": -2.16, "tensor": [[-1.19, 0, 0], [0, -1.39, 0], [0, 0, -3.9]]}, {"site": "O2", "mean": -1.24, "tensor": [[-1.27, 0, 0], [0, -0.77, 0], [0, 0, -1.67]]}, {"site": "O3", "mean": -1.79, "tensor": [[-1.9, 0, 0], [0, -2.09, -0.29], [0, 0.01, -1.37]]}, {"site": "O4", "mean": -1.79, "tensor": [[-1.59, 0, 0], [0, -2.12, -0.28], [0, -0.41, -1.65]]}, {"site": "O5", "mean": -2.03, "tensor": [[-2.45, 0.25, -0.48], [0.35, -1.81, 0.1], [-0.47, -0.09, -1.83]]}, {"site": "H", "mean": 0.62, "tensor": [[0.39, 0, 0], [0, 0.3, 0.23], [0, 0.3, 1.17]]}], "infrared_active_frequencies_cm-1": [65, 71, 76, 106, 114, 114, 123, 131, 132, 150, 161, 164, 174, 205, 205, 209, 217, 221, 246, 256, 273, 312, 315, 315, 322, 336, 367, 400, 427, 432, 452, 473, 490, 506, 543, 561, 617, 638, 697, 716, 735, 748, 761, 768, 799, 953, 1586, 3331, 3386], "permittivity_that_each_adds": [0.0, 1.18, 0.6, 0.08, 0.08, 0.56, 0.3, 0.0, 0.08, 0.04, 0.12, 0.0, 0.0, 0.0, 0.02, 0.09, 0.08, 0.02, 0.35, 0.25, 0.66, 0.3, 0.0, 0.02, 0.03, 0.1, 0.03, 0.21, 0.05, 0.06, 0.21, 0.29, 0.21, 0.08, 0.0, 0.07, 0.02, 0.12, 0.04, 0.2, 0.05, 0.11, 0.03, 0.04, 0.0, 0.05, 0.0, 0.0, 0.02], "other_optical_frequencies_cm-1": [42, 53, 69, 79, 116, 116, 132, 135, 143, 152, 159, 162, 164, 165, 185, 198, 204, 252, 260, 275, 295, 299, 317, 333, 362, 364, 369, 377, 383, 410, 422, 438, 450, 470, 473, 479, 545, 547, 563, 578, 588, 694, 708, 709, 716, 764, 766, 768, 790, 800, 895, 895, 983, 1585, 3329, 3410], "highest_polar_longitudinal_frequency_cm-1": 3415}, "ground_state": {"method": "r²SCAN", "program": "dft", "energy_above_hull_meV_per_atom": 0, "magnetic_order": "ferromagnetic", "kind_of_order_is_decided_in_this_method": false}, "notes_on_the_results": {"notes": ["Of the 6.87 that the ions add to the mean permittivity, 1.18 comes from the vibration at 71 cm⁻¹ (kinetic energy 60% Ba, 23% O and 13% Ge), 0.66 from that at 273 cm⁻¹ (82% O and 16% Ge) and 0.60 from that at 76 cm⁻¹ (70% Ba and 14% O). The polar vibrations' mean frequency, weighted by what each adds and taken over inverse squares, is 123 cm⁻¹.", "The lowest optical vibration's kinetic energy is 50% Ba and 48% O, and the highest one's 92% H.", "Where the gap without exact exchange is narrow or closed, as it is here, HSE06's electronic permittivity can be far off.", "The structure's symmetry forbids piezoelectricity.", "For comparison, the crystal was relaxed again and calculated wholly in PBEsol, with a U of 7 eV on Cu. Its volume there is 1.0% smaller. Its gap on the k-mesh is then 1.75 eV. That gives a mean electronic permittivity of 3.93 and a static one of 11.0, with the lowest vibration at 50 cm⁻¹. That relaxation, and any run in PBEsol with phonons or Berry phases, count in this record's times, but not in its values.", "The remaining notes are on the crystal's structure and ground state.", "The magnetic order is undecided, since the lowest states are too close to rank with confidence.", "Without a U, the gap in r²SCAN of a compound with moments on an open d shell can be several times too narrow."]}, "run_times": {"this_property": ["r²SCAN finite-difference Γ-point phonons with their ground state (36 atoms, 48 k-points, spin-polarised): 7.0 min on 16 vCPUs (AMD EPYC).", "r²SCAN single point with Berry-phase polarisation, 37 runs (36 atoms, 108 k-points, spin-polarised): 21 s to 2.6 min each on 16 vCPUs, summing to 55 min.", "HSE06 single point (36 atoms, 12 k-points, spin-polarised): 50 s on 16 vCPUs (Intel Xeon).", "HSE06 DFPT permittivity and Born charges with their ground state (36 atoms, 12 k-points, further k-points of its own for the field's response, spin-polarised): 13 min on 32 vCPUs (Intel Xeon).", "PBEsol+U single point, 2 runs (36 atoms, 24 k-points, spin-polarised): 32 to 36 s each on 4 vCPUs (AMD EPYC).", "PBEsol+U single point (36 atoms, 147 k-points, spin-polarised): 25 s on 16 vCPUs (AMD EPYC).", "PBEsol+U search for the lowest filling of the orbitals (36 atoms, 12 k-points, spin-polarised, light settings): 5.1 min on 4 vCPUs (AMD EPYC).", "PBEsol+U relaxation (36 atoms, 24 k-points, spin-polarised, 7 steps): 29 s on 16 vCPUs (AMD EPYC).", "PBEsol+U single point with band energies, 2 runs (36 atoms, 147 k-points, spin-polarised): 38 s (bands at 20 k-points) and 51 s (bands at 55 k-points) on 16 vCPUs (AMD EPYC).", "PBEsol+U DFPT Γ-point phonons, permittivity and Born charges with their ground state (36 atoms, 48 k-points, further k-points of its own for the field's response, spin-polarised): 10 min on 16 vCPUs (Intel Xeon).", "Together these used 28 vCPU-hours."]}}